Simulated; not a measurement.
{"formula": "Na3Ca3OsO8", "space_group": "R-3m", "property": "magnetic ground state among collinear orders", "method": {"name": "r²SCAN", "program": "dft", "known_error": "On insulators without a U in our tests, it told rightly whether a magnet has a net moment or is an antiferromagnet in 124 of 135, missed measured ordered moments by 0.4 μB on average, and gave an order to 9 of 22 that really have none. Its competing phases and elements may have used any of our builds. Put on one zero, their energies agreed within 0.13 meV per atom in nine of ten, but about one magnetic run in fifty ended in another state."}, "notes": ["The moments are spins alone, and a site's is that within a sphere whose radius is about 0.4 of its atom's shortest bond. That holds only a third to three quarters of a 4d or 5d ion's spin.", "A label such as O2 counts that element's sites, in the structure's order.", "The values with spin–orbit coupling rest on a further run, with no atom moved and the spins started along c. All the others leave it out.", "The magnetic orders were compared without spin–orbit coupling, which is strong on Os, and can change which is lowest."], "caution": "Some of these results are doubtful; see the notes after them.", "values": {"magnetic_order": "ferromagnetic", "kind_of_order_is_decided_in_this_method": false, "net_moment_μB_per_formula_unit": 1.0, "magnetisation_T": 0.055, "site_moments_μB": {"Os": 0.44, "O2": 0.04}, "with_spin_orbit": {"sizes_of_spin_moments_μB": {"Os": 0.43}, "net_spin_moment_μB_per_formula_unit": 0.94}, "without_it_on_the_same_k_points": {"sizes_of_spin_moments_μB": {"Os": 0.44}, "net_spin_moment_μB_per_formula_unit": 1.0}, "list_of_orders": [{"order": "parallel spins", "energy_meV_per_magnetic_atom": 0}, {"order": "spins opposed in all of the Os–Os pairs at 6.66 Å", "energy_meV_per_magnetic_atom": 1.7}, {"order": "spins opposed in 1/6 of the Os–Os pairs at 6.66 Å", "energy_meV_per_magnetic_atom": 9.8}, {"order": "spins opposed in 2/3 of the Os–Os pairs at 6.66 Å", "energy_meV_per_magnetic_atom": 20}]}, "structure": {"cell": {"a": 6.677, "c": 16.344}, "sites": [["Na", "9d", 0.5, 0, 0.5], ["Ca", "9e", 0.5, 0, 0], ["Os", "3a", 0, 0, 0], ["O", "6c", 0, 0, 0.26], ["O", "18h", 0.1358, 0.8642, 0.0653]], "relaxed_in": "r²SCAN", "starting_structure": "a calculated one from the Alexandria database"}, "ground_state": {"method": "r²SCAN", "program": "dft", "energy_above_hull_meV_per_atom": 49}, "notes_on_the_results": {"notes": ["By their coarse meshes of k-points, the list's energies can be several meV off.", "The magnetic order is undecided, since the lowest states are too close to rank with confidence. The values are for one of them.", "This is the lowest state found from eight collinear starts. The list's distances and energies, per Os, are from rougher runs with fewer k-points, on the structure relaxed from parallel spins. The list leaves out further states, from +20 up.", "Without a U, the gap in r²SCAN of a compound with moments on an open d shell can be several times too narrow."]}}